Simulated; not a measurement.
{"formula": "Y8Sb3AsTe4", "space_group": "R-3m", "property": "orbital make-up of the electronic states", "method": {"name": "r²SCAN+rVV10, with Löwdin's projections of the states", "program": "our DFT code", "known_error": "In our tests on 61 crystals, our DFT code and VASP agreed within 0.05 eV on a centre and 1 point on a share nine times in ten, but another choice of orbitals often changes a share by 10 to 60% of itself, and typically moves a centre by 0.1 eV, or by 0.3 for an early metal's d and 0.7 for a metal's p."}, "notes": ["Our DFT code projects the states on free atoms' orbitals, made orthogonal by Löwdin's method, and our own script averages over energy, so counts and shares are approximate.", "A shell's centre is the mean energy of the middle 80% of its filled states, over all its element's atoms, and its marks are the means around their 10% and 90% points. Its count includes its share of the bonds, so a formally empty shell has one too.", "Energies are from the Fermi level, and states are counted down to −17 eV. A shell may have gaps between its marks, so its centre is a mean and needn't be a level. Weight in a distant band can pull a mark far out, and the centre too.", "Densities of states are of both spins, and are converged to about 5%, except beside narrow peaks and in dips. Those at the Fermi level are averaged over about 0.1 eV, so beside a steep edge they take in its tail.", "The rest of the states lies in shells that aren't named, such as most elements' outer s, or in no orbital, as between the atoms. Most metals' empty p shells aren't projected on, so their neighbours' counts and shares take in part of that weight.", "The d shell of Y is wide enough to take in part of the neighbours' states, so its weight in the filled states and at the Fermi level can be too high.", "These states are calculated without spin–orbit coupling, which would split Sb 5p and Te 5p."], "values": {"filled_shells": {"Y 4d": {"electrons_per_atom": 2.1, "centre_eV": null, "lower_mark_eV": null, "upper_mark_eV": -0.4}, "Sb 5s": {"electrons_per_atom": 1.5, "centre_eV": -10.03, "lower_mark_eV": -10.3, "upper_mark_eV": -9.3}, "Sb 5p": {"electrons_per_atom": 3.9, "centre_eV": -3.09, "lower_mark_eV": -4.7, "upper_mark_eV": -2.2}, "As 4s": {"electrons_per_atom": 1.5, "centre_eV": -11.46, "lower_mark_eV": -11.5, "upper_mark_eV": -11.1}, "As 4p": {"electrons_per_atom": 4.0, "centre_eV": -3.36, "lower_mark_eV": -4.6, "upper_mark_eV": -2.6}, "Te 5s": {"electrons_per_atom": 1.6, "centre_eV": -12.66, "lower_mark_eV": -13.0, "upper_mark_eV": -12.1}, "Te 5p": {"electrons_per_atom": 4.6, "centre_eV": -4.32, "lower_mark_eV": -5.4, "upper_mark_eV": -2.9}}, "states_at_the_fermi_level_per_eV_per_atom": 0.41, "mean_states_per_eV_per_atom_in_ranges_from_the_fermi_level": {"−1.5 to 0 eV": 0.17, "−0.3 to 0 eV": 0.36, "0 to 0.3 eV": 0.39, "0 to 1.5 eV": 0.64}, "shares_at_the_fermi_level_percent": {"Y 4d": 84, "Te 5p": 5, "Sb 5p": 4, "As 4p": 1, "the rest": 6}, "states_at_the_fermi_level_per_eV_per_atom_of_its_element": {"Y 4d": 0.68, "Sb 5s": 0.004, "Sb 5p": 0.084, "As 4s": 0.006, "As 4p": 0.058, "Te 5s": 0.004, "Te 5p": 0.085}}, "structure": {"cell": {"a": 8.636, "c": 21.301}, "sites": [["Y", "6c", 0, 0, 0.2462], ["Y", "18h", 0.1608, 0.8392, 0.5768], ["Sb", "9d", 0.5, 0, 0.5], ["As", "3b", 0, 0, 0.5], ["Te", "3a", 0, 0, 0], ["Te", "9e", 0.5, 0, 0]], "relaxed_in": "r²SCAN+rVV10", "starting_structure": "a calculated one from the Alexandria database"}, "ground_state": {"method": "r²SCAN+rVV10", "program": "our DFT code", "energy_above_hull_meV_per_atom": 12, "magnetic_order": "none"}, "notes_on_the_results": {"notes": ["Part of Y 4d lies far down, among the s bands, which pull its lower mark down to −8.7 eV, and can pull its centre too, which comes out at −3.34 eV, so neither is given as a value.", "Within 1.5 eV of the Fermi level the density of states, per eV and atom and averaged over about 0.1 eV, is highest (1.09) at the upper end of that range. Within 1.5 eV of the Fermi level it is lowest (0.020) at −1.35 eV."]}, "run_times": {"this_property": ["Our DFT code, r²SCAN+rVV10 single point with density of states (16 atoms, 5×5×5 k-mesh, 10×10×10 k-mesh for the density of states): 66 s on 16 vCPUs (AMD EPYC)."]}}